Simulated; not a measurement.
{"formula": "AgTa2O6", "space_group": "C2/m", "property": "band gap and magnetic moments under pressure", "method": {"name": "r²SCAN, from cells of slightly less and more volume with the shape and atoms relaxed, at 0 K", "program": "dft", "known_error": "In our tests of r²SCAN on nine mostly stiff crystals without moments, the gap's dE/d ln V was on average 1.0 eV from the measured one and its dE/dP 7 meV per GPa, though a soft crystal's error per GPa can be many times that, and those tests say nothing of a magnet's slopes."}, "notes": ["The slopes leave out spin–orbit coupling, which can change them.", "The remaining notes are on the crystal's structure and ground state.", "r²SCAN can choose the wrong magnetic order, or give one to a crystal that really has none."], "caution": "Some of these results are doubtful; see the notes after them.", "structure": {"cell": {"a": 9.96, "b": 3.825, "c": 6.726, "beta": 114.22}, "sites": [["Ag", "2a", 0, 0, 0], ["Ta", "4i", 0.1821, 0, 0.638], ["O", "4i", 0.0122, 0, 0.695], ["O", "4i", 0.3013, 0, 0.4319], ["O", "4i", 0.3347, 0, 0.9009]], "relaxed_in": "r²SCAN", "starting_structure": "a calculated one from the Open Quantum Materials Database"}, "values": {"gap_slope_with_pressure_meV_per_GPa": 3.6, "gap_slope_with_log_volume_eV": -0.41, "least_direct_gap_slope_with_log_volume_eV": -0.59, "log_moment_slope_with_log_volume": 0.37, "hydrostatic_bulk_modulus_GPa": 115}, "ground_state": {"method": "r²SCAN", "program": "dft", "energy_above_hull_meV_per_atom": 77, "band_gap_eV": 0.49, "band_gap_with_spin_orbit_eV": 0.48, "magnetic_order": "antiferromagnetic"}, "notes_on_the_results": {"notes": ["With 2% less and more volume (steps of 0.02 in ln V), and the shape and atoms relaxed, in the same magnetic order, the pressure changes by +2.40 and −2.19 GPa, which is a bulk modulus of 115 GPa. Each 1% of volume changes a by 0.27%, b by 0.22% and c by 0.43%, and the angles too.", "The r²SCAN gap changes by +6 meV when squeezed and by −10 meV when stretched, so dE/d ln V is −0.41 eV and dE/dP is 3.6 meV per GPa.", "The least direct gap changes by +9 meV when squeezed and by −14 meV when stretched, so its dE/d ln V is −0.59 eV and its dE/dP is 5.2 meV per GPa.", "The integral of the spin density's size, which is 0.10 μB per atom, changes by −0.82% when squeezed and by +0.64% when stretched, so d ln m/d ln V is 0.37.", "Its elastic constants didn't settle whether the structure is mechanically stable, and these results are for it with its symmetry kept.", "A slope of under 1 eV in the volume is within the method's error, so even its sign is unsure.", "The remaining notes are on the crystal's structure and ground state.", "Without a U, the gap in r²SCAN of a compound with moments on an open d shell can be several times too narrow."]}, "run_times": {"this_property": ["r²SCAN relaxation in a fixed cell, 7 runs (18 atoms, 180 k-points, spin-polarised): from 15 s (2 steps) to 28 s (5 steps) on 16 vCPUs (AMD EPYC), summing to 2.6 min.", "r²SCAN single point with band energies, 3 runs (18 atoms, 180 k-points, spin-polarised): from 14 s (bands at 53 k-points) to 17 s (bands at 52 k-points) on 16 vCPUs, summing to 48 s.", "Together these used 54 vCPU-minutes."]}}